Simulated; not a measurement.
{"material": "amorphous SiO₂/largely crystalline HfO₂ with an oxide layer of 75% Dy and 25% Lu", "family": "dipole layers between amorphous silica and largely crystalline hafnia", "design": {"dopant": "Dy", "codopant": "Lu", "share": 25}, "added_cations_1e14_per_cm2": {"Dy": 5.44, "Lu": 1.81}, "method": "Learned potentials made this structure. NEP89 quenched the two films, and PET-MAD relaxed them, and then, with every mass set to 25 u, melted the middle of the stack at 5000 K, held it at 3200 K for 4.5 ps, cooled it to 1400 K in 9 ps and then to 100 K, and relaxed it. r²SCAN in our DFT code at 500 eV (PAW, Γ point, dipole correction) then relaxed it for up to 12 steps, towards 0.12 eV/Å. Atoms tagged 0 stayed where the potentials put them, and those tagged 2 moved as one body. The undoped stacks' and crystalline oxides' values were calculated beforehand in our DFT code, with the same PAW files. A threshold shift is the vacuum step of a blank, which is the same stack with a layer of HfO₂, less this stack's. The learned potential is poor for open 4f shells, so it melted Y in place of Dy, and only the DFT relaxation tells the two apart. There Dy is trivalent, with its 4f electrons held in the core, so their levels are left out of the gap.", "check_against_measurements": "This method missed its check: for six elements, differences between mean shifts were 0.32 V off, where 0.25 was allowed and predicting no change gives 0.44. That supports a large change's direction, and not its size. The other quantities are unchecked. Measured with Dy alone, in other stacks: about −0.25 V from a 1 nm cap, of which an unknown share reached the interface (Van Elshocht et al., Journal of Vacuum Science and Technology B 27, 209, 2009). No measured shift was compared for Lu.", "limits": "There is no silicon channel, gate metal or fixed charge, and the layer was put at the interface by hand. The potentials have no explicit long-range electrostatics. PET-MAD's energies favour large dipoles more than r²SCAN's do, so it probably exaggerates differences between layers. The slab's free faces can set its gap. The melt's height is fixed by an assumed volume for each oxide, which the added thickness mostly repeats.", "note": "This is one small glass. Its step scatters from glass to glass by 0.6 to 1.2 V, depending on the layer, so only the mean of many is a prediction. A state's shares are as our DFT code divides it among the atoms, and another division would give other shares.", "caution": "Some of these results are doubtful; see the notes after them.", "zero_of_the_shifts": "The blank only adds HfO₂ to HfO₂, which should shift nothing, yet its vacuum step lies 0.26 ± 0.05 V from that of the stack with no layer, for an unknown cause. So the zero of these shifts is unsure by about that much, and those from the blank were mostly more negative than the measured ones.", "threshold_shift_of_all_cells_V": {"mean": -0.38, "standard_error": 0.07, "cells": 128, "mean_from_the_stack_with_no_layer": -0.116}, "r2SCAN": {"vacuum_step_hafnia_less_silica_eV": -0.813, "slab_gap_eV": 4.064, "highest_filled_state_shares": {"O": 0.88, "Si": 0.0, "Hf": 0.01, "Dy": 0.02, "Lu": 0.09}, "lowest_empty_state_shares": {"O": 0.39, "Si": 0.0, "Hf": 0.61, "Dy": 0.0, "Lu": 0.0}, "threshold_shift_V": -0.477, "largest_force_left_eV_per_angstrom": 0.893, "dopants": {"Dy": {"effective_coordination_number": 5.32, "oxygen_bond_angstrom": 2.234, "share_of_its_oxygens_on_Si": 0.28, "share_of_its_oxygens_on_Hf": 0.6}, "Lu": {"effective_coordination_number": 4.57, "oxygen_bond_angstrom": 2.15, "share_of_its_oxygens_on_Si": 0.22, "share_of_its_oxygens_on_Hf": 0.67}}, "Si_O_Si_bridges": 45, "oxygens_on_one_Si": 6, "O_O_bonds": 0}, "structure_from_the_learned_potentials": {"cell_angstrom": [10.5, 10.5, 29.0], "elements": "O O O Si O Si Si Si Si O O O Si O O Si O O Si O Si O O Si O Si O Si O Si O O O O O Si O O Si O Si O O O O O O Si O O O O O O O Si O Si Si Si Si O Si O O O O O Si O O O O Hf O Hf Hf O O O O O O O O O Hf Hf O O O Hf O Hf O O O O Hf O Hf O O O Hf O Hf Hf O O O O Hf Hf Hf O Hf Hf O Hf O O O Hf Hf Hf O O O Hf O Hf O O O O O O O O Hf O O O Dy Lu Dy O O Dy O Lu O O O Dy O O O O Dy O Dy O", "tags": "10100111100101111100001100001000111111010101001000010001111010110101010022122122122221112121112222212211211121221221111211112212122111212111122211111111111111111111", "positions_angstrom": [[2.741, 5.727, 10.144], [8.64, 5.703, 7.436], [2.076, 9.769, 9.064], [5.654, 4.928, 6.627], [6.681, 10.021, 8.736], [5.334, 0.36, 8.544], [0.562, 3.88, 11.949], [2.608, 7.133, 11.017], [1.678, 4.898, 9.219], [6.353, 4.644, 8.073], [8.553, 8.902, 7.318], [5.289, 1.748, 12.357], [1.719, 0.686, 8.417], [4.853, 4.918, 15.296], [7.685, 6.097, 11.702], [10.475, 8.93, 10.749], [4.74, 0.8, 9.986], [0.556, 2.235, 12.155], [2.967, 1.622, 5.848], [2.766, 3.223, 5.537], [8.082, 9.222, 8.816], [2.188, 3.916, 7.906], [7.659, 7.876, 9.689], [1.306, 1.11, 11.3], [8.873, 7.211, 5.289], [7.969, 4.474, 8.283], [9.904, 9.843, 5.277], [2.728, 4.519, 6.491], [9.493, 4.294, 12.201], [0.227, 0.651, 5.818], [0.451, 7.987, 6.659], [4.494, 1.259, 5.355], [6.906, 3.663, 11.76], [9.498, 9.608, 9.596], [8.43, 4.46, 9.794], [3.298, 8.739, 8.772], [1.31, 1.528, 9.73], [6.882, 8.49, 12.195], [8.563, 2.838, 5.895], [4.622, 9.724, 12.245], [8.208, 5.837, 5.866], [6.695, 2.924, 14.312], [2.876, 1.287, 7.442], [8.031, 1.509, 12.709], [8.455, 3.114, 7.509], [5.592, 3.574, 5.761], [2.791, 7.071, 12.582], [9.53, 8.482, 6.105], [0.432, 0.506, 7.434], [6.58, 5.996, 5.818], [1.726, 0.815, 5.156], [3.687, 8.115, 10.208], [4.114, 5.325, 6.752], [0.811, 6.047, 8.445], [7.326, 1.817, 5.48], [7.842, 7.602, 11.258], [4.794, 1.579, 16.066], [4.391, 0.674, 11.577], [5.66, 8.973, 13.226], [1.43, 6.865, 7.193], [6.684, 2.426, 12.78], [1.761, 5.754, 6.042], [8.151, 4.585, 11.371], [0.819, 4.114, 10.341], [8.563, 4.352, 5.21], [2.826, 0.986, 11.803], [5.712, 1.647, 7.594], [4.405, 9.633, 7.997], [5.797, 2.002, 6.023], [9.307, 8.249, 11.743], [2.737, 7.598, 7.823], [9.898, 2.016, 5.514], [8.2, 3.102, 22.03], [9.674, 10.101, 23.415], [1.858, 10.2, 18.11], [9.675, 3.101, 23.415], [1.836, 8.351, 22.312], [6.784, 8.335, 20.213], [0.47, 4.849, 23.783], [2.949, 6.601, 22.027], [7.694, 1.452, 16.517], [5.67, 6.603, 21.834], [8.528, 1.352, 23.844], [3.277, 4.851, 23.842], [8.198, 6.604, 22.031], [4.195, 3.379, 17.71], [5.342, 3.134, 19.68], [2.994, 8.398, 17.787], [0.469, 8.352, 23.786], [4.254, 7.235, 16.776], [5.669, 10.101, 21.834], [5.404, 10.086, 19.668], [4.233, 5.017, 19.593], [0.468, 6.811, 19.735], [0.423, 3.1, 21.827], [5.718, 1.351, 23.79], [2.952, 3.101, 22.027], [8.529, 8.353, 23.844], [4.423, 3.1, 23.417], [4.327, 1.376, 19.481], [7.087, 1.352, 22.319], [3.276, 1.352, 23.84], [9.268, 3.282, 18.584], [9.671, 10.271, 17.87], [7.088, 4.852, 22.317], [9.748, 8.446, 19.828], [5.476, 6.659, 19.778], [0.426, 10.12, 19.655], [0.42, 10.1, 21.828], [6.863, 4.829, 20.151], [0.421, 6.602, 21.828], [8.53, 4.854, 23.843], [7.967, 4.822, 18.312], [7.085, 8.352, 22.32], [1.839, 4.849, 22.312], [1.62, 1.31, 20.258], [2.651, 4.747, 18.133], [3.32, 1.381, 17.506], [9.402, 6.207, 18.556], [4.42, 10.101, 23.418], [1.685, 8.44, 20.212], [6.662, 3.061, 18.196], [1.304, 4.8, 20.034], [5.758, 3.397, 16.13], [1.837, 1.352, 22.311], [9.674, 6.602, 23.415], [7.38, 4.741, 16.395], [5.718, 4.85, 23.788], [1.73, 2.939, 18.155], [4.421, 6.6, 23.418], [5.673, 3.1, 21.833], [8.164, 1.405, 18.554], [5.111, 7.825, 14.182], [6.926, 10.2, 18.374], [3.276, 8.351, 23.84], [4.317, 8.28, 19.511], [0.469, 1.352, 23.783], [6.812, 1.438, 20.197], [6.666, 6.548, 18.18], [9.627, 1.231, 19.959], [0.436, 2.861, 19.727], [2.948, 10.101, 22.028], [8.198, 10.102, 22.031], [5.717, 8.351, 23.793], [6.202, 6.655, 15.936], [8.756, 2.196, 14.887], [3.086, 6.734, 14.823], [2.277, 5.063, 16.188], [9.76, 0.245, 14.692], [1.668, 3.35, 15.006], [2.048, 1.308, 15.926], [0.691, 10.208, 16.212], [7.434, 8.423, 16.24], [1.975, 8.456, 15.955], [6.531, 10.074, 14.044], [8.184, 8.32, 18.341], [1.544, 4.435, 13.058], [0.458, 10.228, 11.618], [10.217, 3.399, 15.414], [1.931, 6.702, 18.337], [8.586, 10.016, 13.176], [4.395, 10.034, 17.65], [6.204, 10.308, 16.24], [1.1, 7.81, 10.604]]}, "structure_after_r2SCAN": {"cell_angstrom": [10.5, 10.5, 29.0], "elements": "O O O Si O Si Si Si Si O O O Si O O Si O O Si O Si O O Si O Si O Si O Si O O O O O Si O O Si O Si O O O O O O Si O O O O O O O Si O Si Si Si Si O Si O O O O O Si O O O O Hf O Hf Hf O O O O O O O O O Hf Hf O O O Hf O Hf O O O O Hf O Hf O O O Hf O Hf Hf O O O O Hf Hf Hf O Hf Hf O Hf O O O Hf Hf Hf O O O Hf O Hf O O O O O O O O Hf O O O Dy Lu Dy O O Dy O Lu O O O Dy O O O O Dy O Dy O", "tags": "10100111100101111100001100001000111111010101001000010001111010110101010022122122122221112121112222212211211121221221111211112212122111212111122211111111111111111111", "positions_angstrom": [[2.669, 5.693, 10.19], [8.64, 5.703, 7.436], [2.093, 9.78, 9.067], [5.654, 4.928, 6.627], [6.681, 10.021, 8.736], [5.332, 0.357, 8.53], [0.498, 3.871, 11.828], [2.508, 7.13, 11.007], [1.649, 4.884, 9.204], [6.353, 4.644, 8.073], [8.553, 8.902, 7.318], [5.307, 1.862, 12.237], [1.719, 0.686, 8.417], [5.148, 5.369, 15.069], [7.718, 6.153, 11.716], [10.433, 8.964, 10.78], [4.676, 0.898, 9.902], [0.406, 2.242, 12.083], [2.967, 1.622, 5.848], [2.766, 3.223, 5.537], [8.082, 9.222, 8.816], [2.188, 3.916, 7.906], [7.667, 7.87, 9.681], [1.272, 1.159, 11.27], [8.873, 7.211, 5.289], [7.969, 4.474, 8.283], [9.904, 9.843, 5.277], [2.728, 4.519, 6.491], [9.436, 4.272, 12.207], [0.227, 0.651, 5.818], [0.451, 7.987, 6.659], [4.494, 1.259, 5.355], [6.926, 3.639, 11.527], [9.488, 9.62, 9.596], [8.478, 4.573, 9.766], [3.295, 8.731, 8.781], [1.279, 1.55, 9.694], [6.786, 8.558, 12.146], [8.563, 2.838, 5.895], [4.478, 9.844, 12.066], [8.208, 5.837, 5.866], [6.888, 3.143, 14.008], [2.876, 1.287, 7.442], [8.035, 1.41, 12.552], [8.455, 3.114, 7.509], [5.592, 3.574, 5.761], [2.696, 7.162, 12.573], [9.53, 8.482, 6.105], [0.432, 0.506, 7.434], [6.58, 5.996, 5.818], [1.726, 0.815, 5.156], [3.625, 8.067, 10.206], [4.114, 5.325, 6.752], [0.811, 6.047, 8.445], [7.326, 1.817, 5.48], [7.802, 7.68, 11.269], [5.074, 2.1, 15.855], [4.328, 0.844, 11.491], [5.56, 9.199, 13.056], [1.43, 6.865, 7.193], [6.765, 2.417, 12.589], [1.761, 5.754, 6.042], [8.129, 4.636, 11.32], [0.702, 4.08, 10.227], [8.563, 4.352, 5.21], [2.797, 1.256, 11.781], [5.712, 1.647, 7.594], [4.415, 9.61, 8.006], [5.797, 2.002, 6.023], [9.235, 8.369, 11.81], [2.737, 7.598, 7.823], [9.898, 2.016, 5.514], [8.582, 3.669, 21.64], [10.056, 10.668, 23.024], [2.193, 10.786, 17.813], [10.057, 3.668, 23.024], [2.218, 8.918, 21.921], [7.194, 8.89, 19.808], [0.852, 5.416, 23.392], [3.331, 7.168, 21.636], [7.979, 1.916, 16.105], [6.052, 7.17, 21.443], [8.91, 1.919, 23.453], [3.659, 5.418, 23.451], [8.58, 7.171, 21.64], [4.58, 3.931, 17.456], [5.727, 3.703, 19.312], [3.271, 8.938, 17.738], [0.851, 8.919, 23.395], [4.533, 7.543, 16.868], [6.051, 10.668, 21.443], [5.813, 10.649, 19.332], [4.617, 5.582, 19.325], [0.757, 7.344, 19.363], [0.805, 3.667, 21.436], [6.1, 1.918, 23.4], [3.334, 3.668, 21.636], [8.911, 8.92, 23.453], [4.805, 3.667, 23.026], [4.72, 1.929, 19.172], [7.469, 1.919, 21.928], [3.658, 1.919, 23.45], [9.625, 3.861, 18.24], [10.006, 10.811, 17.503], [7.47, 5.419, 21.926], [10.085, 9.005, 19.456], [5.847, 7.237, 19.368], [0.738, 10.701, 19.291], [0.802, 10.667, 21.437], [7.25, 5.402, 19.74], [0.803, 7.169, 21.438], [8.912, 5.421, 23.452], [8.33, 5.376, 17.904], [7.467, 8.92, 21.93], [2.221, 5.416, 21.921], [1.979, 1.878, 19.873], [3.056, 5.341, 17.844], [3.627, 1.928, 17.281], [9.753, 6.775, 18.141], [4.802, 10.668, 23.027], [2.063, 8.989, 19.743], [7.057, 3.591, 17.815], [1.682, 5.353, 19.67], [6.122, 3.866, 15.809], [2.219, 1.918, 21.92], [10.056, 7.169, 23.024], [7.69, 5.296, 16.013], [6.1, 5.417, 23.397], [2.121, 3.496, 17.8], [4.803, 7.167, 23.027], [6.055, 3.667, 21.442], [8.531, 1.964, 18.125], [5.087, 8.077, 14.065], [7.299, 10.716, 17.982], [3.658, 8.918, 23.449], [4.683, 8.871, 19.336], [0.851, 1.919, 23.392], [7.211, 1.979, 19.797], [7.091, 7.162, 17.786], [9.982, 1.803, 19.565], [0.796, 3.435, 19.345], [3.33, 10.668, 21.637], [8.58, 10.669, 21.64], [6.099, 8.918, 23.402], [6.389, 7.107, 15.671], [9.094, 2.47, 14.392], [3.184, 7.215, 14.739], [2.503, 5.535, 15.934], [10.004, 0.49, 14.434], [1.933, 3.774, 14.853], [2.433, 1.773, 15.615], [1.055, 10.717, 15.877], [7.841, 8.956, 15.58], [2.317, 8.964, 15.807], [6.318, 10.365, 13.849], [8.592, 8.888, 17.902], [1.543, 4.476, 12.821], [0.59, 10.214, 11.572], [10.488, 3.515, 15.32], [2.165, 7.215, 17.976], [8.487, 9.907, 13.527], [4.711, 10.522, 17.406], [6.382, 10.874, 15.96], [0.991, 7.773, 10.593]]}, "notes_on_the_results": {"known_limit": "Where our DFT code holds a lanthanide's 4f shell in the core, it uses pslibrary's PAW files with an added f projector. That projector was set by agreement with VASP, so a repeat in VASP isn't wholly independent. "}, "run_times": ["melt and quench of 2 cells with the learned potential PET-MAD, 64 runs (164 atoms): 1,991 to 6,834 s each on 4 vCPUs (AMD EPYC, Intel Xeon).", "r²SCAN relaxation in our DFT code, 128 runs (164 atoms): 151 to 884 s each on 16 vCPUs (AMD EPYC, Intel Xeon).", "HSE06 single point in our DFT code, 4 runs (164 atoms): 485 to 964 s each on 16 vCPUs (AMD EPYC, Intel Xeon)."]}